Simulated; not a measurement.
{"formula": "PuRu3C", "space_group": "Pm-3m", "property": "altermagnetism and spin splitting", "method": {"name": "r²SCAN", "program": "dft", "known_error": "Its classing of a given order agreed with a second analysis for all 137 antiferromagnets in our tests, so it is as sure as the calculated order and structure."}, "notes": ["These values belong to the calculated collinear order, which may well not be the real one, and another order would have others.", "The values leave out spin–orbit coupling.", "The remaining notes are on the crystal's structure and ground state.", "A partly filled 5f shell has several states in r²SCAN, and a calculation can end in one that is up to 0.1 eV per atom above the lowest, with another gap and another ranking of the magnetic orders. In our tests, r²SCAN's volumes for metals with moments on plutonium ran from 6% too small to 10% too large.", "The moments on plutonium are the spins alone, without the orbital moment, which opposes the spin and is usually as large or larger. The real moments on plutonium, and their order, may be quite different, and in many such metals they vanish. With five 5f electrons plutonium's real moment is about 1 μB at most, and with six it is zero, so a larger spin here doesn't mean a larger real moment.", "DFT can miss strong correlation in the 5f bands of plutonium, so the real states at the Fermi level may be quite different.", "r²SCAN can give a metal moments that are too large, or that the real one lacks, and can choose the wrong order."], "caution": "The crystal's structure or ground state is in some doubt; see the notes after the results.", "values": {"is_altermagnet": false, "largest_spin_moment_within_a_sphere_μB": 4.21}, "structure": {"cell": {"a": 4.147}, "sites": [["Pu", "1a", 0, 0, 0], ["Ru", "3c", 0, 0.5, 0.5], ["C", "1b", 0.5, 0.5, 0.5]], "relaxed_in": "r²SCAN", "starting_structure": "a calculated one from the Materials Project"}, "ground_state": {"method": "r²SCAN", "program": "dft", "energy_above_hull_meV_per_atom": 0, "magnetic_order": "antiferromagnetic", "kind_of_order_is_decided_in_this_method": false}, "notes_on_the_results": {"notes": ["In the calculated order, spins are opposed in 2/3 of the Pu–Pu pairs at 4.15 Å and in 2/3 at 5.87 Å. The real crystal's pattern can be another.", "It isn't an altermagnet, since a translation takes one spin's atoms to the other's, which makes the two spins' bands the same at every k-point. None of the orders that were searched is one.", "The remaining notes are on the crystal's structure and ground state.", "The magnetic order is undecided, since the lowest states are too close to rank with confidence."]}}